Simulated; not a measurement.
{"step": "CH3NCCH2* + O* → CH3NCCH* + OH*", "face": "Ru(10-11)", "about": "Part of a network of reactions for the thermal atomic layer deposition of Ru on itself. The slab was cut from the crystal at rev-vdW-DF2's lattice (a = 2.711, c = 4.276 Å), and is 6.5 Å thick, with its lowest 50% of atoms held. In rev-vdW-DF2 its surface energy is 10% above that of the lowest face that was tried, (0001). In rev-vdW-DF2's tests of this slab with Cl, CO and an adatom, a finer k-mesh than the energies' moved an energy of adsorption by up to 0.02 eV (1.0%), a wider cell (where the site was the same) by 0.008 eV (0.4%), and more held layers by 0.09 eV (4.8%), where the percentages are of those energies' mean size.", "method": "Plane-wave PAW DFT in our DFT code. rev-vdW-DF2 made the structures and vibrations, from starts that learned potentials proposed, and r²SCAN+rVV10, optB88-vdW and RPBE are single points on those structures. optB88-vdW is close kin to rev-vdW-DF2, so their agreement shows little, and RPBE has no dispersion, so it binds large fragments too weakly. A star marks what is adsorbed. Each fragment is alone in its cell on a clean face, where a film that grows is crowded and rough. Energies are electronic, with no zero-point energy unless they say so. The slab is Ru56, with its lowest 28 atoms held, in a cell of 0.93 nm² by 22.5 Å, with a dipole correction. Its k-mesh is 2×2 shifted for structures and 3×3 for energies, which are extrapolated from a Gaussian smearing of 0.2 eV. Each energy had a search for lower electronic states. rev-vdW-DF2's also tested for a magnet, and the other methods have spin only where it found one. Wavenumbers are with the slab held still, so by the reduced mass the stretch of a bond to one of its atoms is too low, by up to about half where that atom is much the lighter. Reactants and products are each at their lowest found, and apart, from runs that aren't among those timed here. Atoms count as bonded within 1.22 times the sum of their covalent radii plus 0.1 Å, and hollows of different stacking aren't told apart.", "search": "The learned potential PET-MAD began 18 scans and 40 guesses with the bonds half made, and refined the lowest, which it also tried at 24 other places. Another learned potential climbed from 32 copies of the lowest tops. DFT tried 3 of the lowest paths, and a lower one may exist. Moves between sites and conformers are taken to be faster than the step. One calculator jumped between all these structures, which is the likely cause of any warning on its trajectory's energy.", "known_errors": ["Against 15 barriers of small molecules on Ru, Rh, Ir and NiAl, derived from measurements (three are those of functionals that match molecular beams, one of them RPBE), the mean absolute error was 0.41 eV (46% of the mean size) in rev-vdW-DF2, 0.50 (55%) in r²SCAN+rVV10, 0.35 (39%) in optB88-vdW and 0.16 (18%) in RPBE. On average rev-vdW-DF2 put the 7 from the gas 0.56 eV (77%) too low, the 5 splittings on the surface 0.29 eV (31%) too low and the 3 recombinations 0.28 eV (22%) too high. In rev-vdW-DF2, 29 differences between them of over 0.2 eV (0.87 on average) were 58% off, and 86% had the right sign. So rev-vdW-DF2 missed our pass mark (0.2 eV and 25%, with differences under 50% off and 85% right in sign). RPBE met it. Trends between faces are barely tested. No measured case had a halogen, a precursor or a large ligand, or was on Mo or a silicide.", "A random 162 steps were searched again on PET-MAD alone, about three times as hard and from another seed. In rev-vdW-DF2 its top was over 0.1 eV lower (about 14% of a typical barrier) in 24, and that much higher in 11. Only 10 of the lower ones were converged saddles that lead to the products, and those were at most 0.5 eV lower.", "As a test of the program alone, VASP made r²SCAN+rVV10 single points on the same structures for 1099 steps of smaller fragments without spin. Its barriers differed from our DFT code's by a mean 0.004 eV (0.6% of their mean size), and by at most 0.03."], "outcome": "The top is a saddle that was converged on DFT's forces, with a negative curvature along its mode. DFT relaxations from its two sides gave the structures before and after it. Those could stop at 0.05 eV/Å, so either may be a shelf and no true minimum.", "top_above_the_reactants_eV": {"rev-vdW-DF2": 1.51, "r²SCAN+rVV10": 1.59, "optB88-vdW": 1.53, "RPBE": 1.55, "range": "0.08 eV, 5% of their mean size (0.08 eV without RPBE)"}, "reaction_energy_eV": {"rev-vdW-DF2": 0.3, "r²SCAN+rVV10": 0.21, "optB88-vdW": 0.42, "RPBE": 0.4, "range": "0.21 eV, 63% of their mean size (0.21 eV without RPBE)", "signs": "agree"}, "rates": {"about": "By transition-state theory, at kT/h over the highest in free energy of the top and the two sides, with no tunnelling, diffusion or count of equivalent paths. Where two fragments meet, a constant is per site, and is to be multiplied by both coverages. The adsorbate's atoms vibrate harmonically on a rigid slab, with imaginary modes and those under 50 cm⁻¹ raised to that, which understates the entropy of what is loosely bound.", "°C": [200, 300, 400], "forward": {"rev-vdW-DF2_zero_point_change_to_the_top_eV": -0.16, "rev-vdW-DF2_prefactor_over_the_top_at_300_°C_per_s": "8.2e+12", "log10_rate_constant_per_s": {"rev-vdW-DF2": [-1.5, 1.1, 2.9], "r²SCAN+rVV10": [-2.3, 0.4, 2.3], "optB88-vdW": [-1.7, 0.9, 2.7], "RPBE": [-2.0, 0.7, 2.5], "range": [0.8, 0.7, 0.6], "range_without_RPBE": [0.8, 0.7, 0.6]}}, "backward": {"rev-vdW-DF2_zero_point_change_to_the_top_eV": -0.1, "rev-vdW-DF2_prefactor_over_the_top_at_300_°C_per_s": "1.9e+12", "log10_rate_constant_per_s": {"rev-vdW-DF2": [0.6, 2.6, 4.0], "r²SCAN+rVV10": [-1.3, 1.1, 2.7], "optB88-vdW": [1.5, 3.4, 4.7], "RPBE": [1.1, 3.0, 4.4], "range": [2.8, 2.3, 2.0], "range_without_RPBE": [2.8, 2.3, 2.0]}}}, "in_rev-vdW-DF2": {"apart": {"CH3NCCH2*": "C to 1 Ru; C to 2 Ru; N to 2 Ru", "O*": "O to 3 Ru", "CH3NCCH*": "C to 3 Ru; C to 2 Ru; N to 2 Ru", "OH*": "O to 3 Ru"}, "along_the_path": {"before": {"eV_against_the_top_on_the_structures_mesh": -1.01, "parting_C1–H2_Å": 1.09, "forming_H2–O10_Å": 2.23, "bonded": "C to 1 Ru; C to 2 Ru; N to 2 Ru; O to 2 Ru"}, "top": {"eV_against_the_top_on_the_structures_mesh": 0.0, "parting_C1–H2_Å": 1.5, "forming_H2–O10_Å": 1.13, "bonded": "C to 1 Ru; C to 2 Ru; N to 2 Ru; O to 2 Ru"}, "after": {"eV_against_the_top_on_the_structures_mesh": -0.45, "parting_C1–H2_Å": 2.16, "forming_H2–O10_Å": 0.98, "bonded": "C to 2 Ru; C to 4 Ru; N to 2 Ru; O to 2 Ru"}}, "at_the_top": {"bonds_to_the_slab_Å": {"C1–Ru(s)": [2.12], "C4–Ru(s)": [2.08, 2.15], "N5–Ru(s)": [2.07, 2.11], "O10–Ru(s)": [2.01, 2.03]}, "own_bonds_Å": {"C1–C4": 1.38, "C4–N5": 1.4, "N5–C6": 1.47}, "bader_charge_e": -1.28, "bader_charges_e": {"C1": -0.31, "C4": 0.07, "N5": -1.03, "C6": 0.32, "O10": -0.94}, "work_function_eV": {"clean": 5.2, "with_it": 4.62}, "d_band_centre_of_the_bonded_atoms_when_clean_eV": -1.38, "largest_move_of_a_slab_atom_Å": 0.11, "wavenumbers_cm-1": "894i 125 165 183 193 237 319 340 349 408 474 516 529 656 752 878 955 1076 1091 1127 1156 1220 1372 1403 1425 1427 2921 2984 3003 3037", "structure_Å": "C1 0.00 0.00 1.85; H2 -0.50 1.41 1.75; H3 0.65 -0.09 2.73; C4 -0.79 -1.00 1.30; N5 -0.78 -2.39 1.44; C6 -0.59 -2.97 2.77; H7 0.36 -2.62 3.20; H8 -0.58 -4.06 2.69; H9 -1.42 -2.66 3.43; O10 -0.74 2.47 1.43; Ru(s) 0.46 -0.11 -0.22; Ru(s) -2.23 -0.14 0.07; Ru(s) 0.40 -2.84 -0.25; Ru(s) -2.28 -2.87 0.09; Ru(s) 0.42 2.63 -0.23; Ru(s) -2.24 2.59 0.10"}}, "run_times": ["a search for a fragment's poses with the learned potential PET-MAD (65 atoms): 576 s on 16 vCPUs (Intel Xeon).", "a search for a step's saddles with the learned potential PET-MAD (66 atoms): 855 s on 16 vCPUs (AMD EPYC).", "rev-vdW-DF2 search for a saddle and its ends in our DFT code, with the learned potential PET-MAD choosing the steps (66 atoms): 1,027 s on 16 vCPUs (Intel Xeon).", "rev-vdW-DF2 relaxation of a slab in our DFT code (56 atoms): 27 s on 16 vCPUs (AMD EPYC).", "rev-vdW-DF2 single point on a slab in our DFT code, with a search for lower electronic states, 3 runs (56 to 66 atoms): 19 to 418 s each on 16 vCPUs (AMD EPYC, Intel Xeon).", "r²SCAN+rVV10 single point on a slab in our DFT code, with a search for lower electronic states, 2 runs (56 to 66 atoms): 109 to 134 s each on 16 vCPUs (AMD EPYC).", "optB88-vdW single point on a slab in our DFT code, with a search for lower electronic states, 2 runs (56 to 66 atoms): 45 to 53 s each on 16 vCPUs (AMD EPYC).", "RPBE single point on a slab in our DFT code, with a search for lower electronic states, 2 runs (56 to 66 atoms): 26 to 65 s each on 16 vCPUs (AMD EPYC, Intel Xeon).", "searches for saddles and their ends with a learned potential, and not DFT (66 atoms): 18 s on one shared H100.", "rev-vdW-DF2 force constants of an adsorbate by finite differences in our DFT code, 2 runs (66 atoms): 445 to 1,224 s each on 16 vCPUs (Intel Xeon)."]}